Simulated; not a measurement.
{"formula": "LaCoN", "space_group": "P4_2/mmc", "property": "optical response and colour of a metal", "method": {"name": "r²SCAN", "program": "dft", "known_error": "In our tests on 21 metals, its reflectance near 633 nm missed the measured one by 4 percentage points in the median, but by 19 to 28 in copper, TiN and AuAl₂, and in an earlier test by 38 in VN."}, "notes": ["The spectrum is that of independent particles, without local fields or spin–orbit coupling. The free electrons' damping isn't calculated, but taken as 0.1 eV. The transitions between bands are smeared by 0.1 eV, and their lifetimes, which would smooth peaks and dips, are left out.", "A reflectance is a flat surface's at normal incidence, and the colour is that of its mirror reflection in daylight. They and ε are means over polarisations. The film is free-standing and has that mean ε, and the sunlight is AM1.5G. The sphere is far smaller than the wavelength, and a value for a range is a mean over photon energy.", "The lowest plasmon is taken as the first energy at which ε₁ rises through zero with an ε₂ under 2, or under 5 if that zero is sharp. The strongest peak of energy loss can lie far higher. Over 8 eV ε₁ often grazes zero, so the plasmon can be many eV wide, and another zero could have counted. Its energy hasn't been tested against measurement.", "The remaining notes are on the crystal's structure and ground state.", "r²SCAN can give a metal moments that are too large, or that the real one lacks, and can choose the wrong order.", "r²SCAN puts the magnetic metals Cr, Fe and Co too low in energy beside many of their compounds, so this crystal's energy above the hull may be too high."], "caution": "Some of these results are doubtful; see the notes after them.", "structure": {"cell": {"a": 3.656, "c": 7.468}, "sites": [["La", "2e", 0, 0, 0.25], ["Co", "2b", 0.5, 0.5, 0], ["N", "2c", 0, 0.5, 0]], "relaxed_in": "r²SCAN", "starting_structure": "a calculated one from the Alexandria database"}, "values": {"unscreened_plasma_energy_of_free_electrons_eV": 2.37, "least_unscreened_plasma_energy_over_polarisations_eV": 0.35, "polarisation_of_plasmon_and_onset": "across c", "lowest_plasmon_eV": 10.96, "interband_onset_eV": null, "reflectance_percent": {"450 nm": 39, "550 nm": 40, "633 nm": 44, "650 nm": 46}, "permittivity_at_633_nm": {"ε1": 0.5, "ε2": 12}, "interband_ε2": {"0.5 eV": 19, "0.75 eV": 35, "1 eV": 17, "1.25 eV": 21, "1.5 eV": 19, "2 eV": 11, "3 eV": 9.0, "5 eV": 7.1}, "colour_CIELAB": {"L*": 70, "a*": 3, "b*": 1, "C*": 3}, "sunlight_absorbed_by_an_opaque_piece_percent": 53, "daylight_through_a_10_nm_film_percent": 39, "width_of_hyperbolic_range_eV": 0.04, "absorption_of_a_small_sphere_in_water_um2_per_um3": {"400 to 700 nm": 20, "700 to 1350 nm": 6.7}, "mean_interband_ε2_from_800_to_2500_nm": 24}, "ground_state": {"method": "r²SCAN", "program": "dft", "energy_above_hull_meV_per_atom": 172, "magnetic_order": "antiferromagnetic"}, "notes_on_the_results": {"notes": ["The free electrons' plasma energy is 2.37 eV (2.9 across c and 0.3 along c). The plasmon is given for light polarised across c, where the crystal conducts best. That polarisation's ε₁ first rises through zero at 0.45 eV, but with an ε₂ of 25 that is too damped to count as a plasmon. The lowest zero that is sharp, or has little loss, is the plasmon at 10.96 eV.", "Up to 8 eV, the mean ε₂ of the transitions between bands has local peaks of 36 at 0.7 eV and 7.3 at 4.9 eV. For light polarised across c, the ε₂ of the transitions between bands is already over 1 at 0.3 eV, the lowest energy that is looked at, so no onset is given. A clear window, in which it stays under 1 just above the plasmon, is looked for only where the plasmon lies under 5 eV.", "At 633 nm, by axis, ε is 1.1 + 11i across c and −0.66 + 14i along c. Depending on the polarisation, it reflects 42% across c and 49% along c, a contrast of 7 points.", "The absorption of a small sphere of it in water has no strong, clear peak between 0.5 and 5 eV, but rises to 51 μm² per μm³ by 5 eV. The sphere's plasmon needs ε₁ near −3.5 and a small ε₂.", "From 7.07 eV to 7.81 eV, ε₁ is negative for one polarisation and positive for another, and that is the widest of several such stretches. But to count as hyperbolic it has to be larger in size than ε₂ in both, and no such range is 0.05 eV wide. Within that stretch it comes nearest at 7.59 eV, where ε is −0.49 + 4.1i across c and 0.43 + 3.6i along c.", "These are the figures of the magnetic order that is given, and can change much with that order. The plasma energy and colour can be far off if the moments are false. Its magnetic order, with its orbitals, has less symmetry than the structure, and so adds to any difference between polarisations. Domains, or warmth, would average that part out. r²SCAN misplaces the f levels of La, so the transitions from or to them are unreliable.", "The remaining notes are on the crystal's structure and ground state.", "In its magnetic order, a distortion shifts atoms by up to 0.02 Å, which is averaged out in the structure that is given."]}, "run_times": {"this_property": ["r²SCAN single point with independent-particle optics (12 atoms, 484 k-points, 242-point k-mesh for the optics, 196 bands, k·p interpolation between the k-points, spin-polarised): 97 s on 16 vCPUs (AMD EPYC)."]}}